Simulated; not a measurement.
{"formula": "ScNb0.1Ta0.9O4", "space_group": "P2/c", "property": "random alloy", "of": {"alloy": "ScNb1-xTaxO4", "x": 0.9}, "method": {"name": "r²SCAN on a special quasirandom cell of 120 atoms, at 0 K and without the entropy of mixing; the gap is HSE06's without spin–orbit coupling, self-consistent on one k-point, plus what a dense mesh adds in the end members, and with degenerate band edges averaged", "program": "The DFT code, and icet 4.0 for the arrangement"}, "notes": ["In our tests two codes' mixing energies differed by up to 1.3 meV per atom, which here would be 0.09 eV in the interaction parameter.", "The cell holds only 2 Nb atoms, so it is a rough stand-in for a random alloy.", "The distances are means over each shared site's 6 nearest atoms."], "caution": "Some of these results are doubtful; see the notes after them.", "structure": {"cell": {"a": 4.808, "b": 5.69, "c": 5.109, "beta": 91.39}, "sites": [["Sc", "2e", 0, 0.1776, 0.25], [{"Nb": 0.1, "Ta": 0.9}, "2f", 0.5, 0.6783, 0.25], ["O", "4g", 0.2358, 0.1157, 0.5943], ["O", "4g", 0.2823, 0.3932, 0.0644]], "relaxed_in": "r²SCAN", "starting_structure": "one between the relaxed ScNbO4 and ScTaO4, both begun in the structure of ScNbO4, which is a calculated one from the Materials Project"}, "values": {"band_gap_eV": 5.53, "band_gap_with_spin_orbit_eV": 5.52, "gap_type": null, "bowing_at_this_x_eV": null, "end_members_gaps_in_this_structure_eV": {"ScNbO4": 5.13, "ScTaO4": 5.84}, "mixing_energy_meV_per_atom": 0.0, "interaction_parameter_eV_per_shared_site": -0.001, "formation_energy_eV_per_atom": -3.469, "density_g_per_cm3": 6.68, "volume_Å3_per_atom": 11.64, "volume_above_vegards_law_percent": 0.0, "mean_nearest_neighbour_distances_Å": {"Nb–O": 2.01, "Ta–O": 2.0}}, "ground_state": {"method": "r²SCAN", "program": "dft", "energy_above_hull_meV_per_atom": 0}, "notes_on_the_results": {"notes": ["The conduction bottom has only 40% of its weight at Γ, unlike an end member's, so the gap counts as neither direct nor indirect. It may be narrower in a larger cell.", "The bowing has no value, since a band edge is unlike the end members'. Taken as they stand, the gaps would give 2.68 eV.", "The structure is the supercell's average, in ScNbO4's symmetry, and the atoms lie up to 0.02 Å from its sites. A learned potential took the relaxation's first steps, and DFT finished it.", "The formation energy is relative to hcp Sc (ferromagnetic in r²SCAN, unlike the real metal; the moments lower that metal by about 40 meV per Sc atom), bcc Nb, bcc Ta and O₂ molecules."], "on_the_method": {"known_error": "In our tests on 35 oxides of early transition metals to which it gave over 4 eV, HSE06's gap was always wider than the measured one, mostly an edge of absorption, by 1.0 eV on average."}}, "run_times": {"this_property": ["r²SCAN single point, 3 runs (12 atoms): from 6 s (80 k-points) to 9 s (300 k-points) on 4 vCPUs, summing to 23 s.", "r²SCAN relaxation (12 atoms, 72 k-points, 5 steps): 10 s on 4 vCPUs (Intel Xeon 6975P-C).", "r²SCAN single point with band energies, 3 runs (12 atoms, 72 k-points): from 11 s (bands at 10 k-points) to 14 s (bands at 31 k-points) on 4 vCPUs (Intel Xeon), summing to 37 s.", "The learned potential PET-MAD, first guess at the structure, which DFT may not use (12 atoms): 13 s on 4 vCPUs (AMD EPYC).", "r²SCAN single point, 3 runs (12 atoms): from 6 s (80 k-points) to 13 s (300 k-points) on 4 vCPUs (AMD EPYC), summing to 28 s.", "r²SCAN relaxation (12 atoms, 72 k-points, 5 steps): 10 s on 4 vCPUs (AMD EPYC).", "r²SCAN relaxation (120 atoms, 2×2×2 k-mesh, 5 steps): 68 s on 16 vCPUs (AMD EPYC).", "r²SCAN single point with band energies, 2 runs: 5 s (12 atoms, 72 k-points, bands at 147 k-points) and 43 s (120 atoms, 1 k-point, bands at 10 k-points) on 16 vCPUs (AMD EPYC).", "r²SCAN single point with band energies, 4 runs (12 atoms): from 4 s (10 k-points, bands at 9 k-points) to 11 s (72 k-points, bands at 39 k-points) on 4 vCPUs (AMD EPYC), summing to 27 s.", "The learned potential PET-MAD, relaxations of the shaken end members, with the choice of their supercell (120 atoms): 79 s on 4 vCPUs (AMD EPYC).", "HSE06 single point with band energies, 4 runs (12 atoms, bands at 9 k-points): from 11 s (40 k-points) to 19 s (10 k-points) on 16 vCPUs (AMD EPYC), summing to 58 s.", "icet and the learned potential PET-MAD, search for a special quasirandom structure, and its relaxation to start DFT from (120 atoms): 40 s on 4 vCPUs (AMD EPYC).", "r²SCAN+SOC single point with band energies, 2 runs (12 atoms, 10 k-points, bands at 9 k-points): 10 s each on 4 vCPUs (AMD EPYC).", "HSE06 single point with unfolded bands (120 atoms, 1 k-point, bands at 9 k-points): 57 min on 16 vCPUs (AMD EPYC).", "Together these used 16 vCPU-hours.", "Its runs, timed or not, include those on its pure end members."]}}